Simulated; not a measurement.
{"material": "amorphous SiO₂/largely crystalline HfO₂ with an oxide layer of 50% W and 50% Zr", "family": "dipole layers between amorphous silica and largely crystalline hafnia", "design": {"dopant": "W", "codopant": "Zr", "share": 50}, "added_cations_1e14_per_cm2": {"W": 3.63, "Zr": 3.63}, "method": "Learned potentials made this structure. NEP89 quenched the two films, and PET-MAD relaxed them, and then, with every mass set to 25 u, melted the middle of the stack at 5000 K, held it at 3200 K for 4.5 ps, cooled it to 1400 K in 9 ps and then to 100 K, and relaxed it. r²SCAN at 500 eV (PAW, Γ point, dipole correction) then relaxed it for up to 12 steps, towards 0.12 eV/Å. Atoms tagged 0 stayed where the potentials put them, and those tagged 2 moved as one body. The undoped stacks' and crystalline oxides' values were calculated beforehand in the DFT code, with the same PAW files. A threshold shift is the vacuum step of a blank, which is the same stack with a layer of HfO₂, less this stack's.", "check_against_measurements": "This method missed its check: for six elements, differences between mean shifts were 0.32 V off, where 0.25 was allowed and predicting no change gives 0.44. That supports a large change's direction, and not its size. The other quantities are unchecked. No measured shift was compared for W. No measured shift was compared for Zr.", "limits": "There is no silicon channel, gate metal or fixed charge, and the layer was put at the interface by hand. The potentials have no explicit long-range electrostatics. PET-MAD's energies favour large dipoles more than r²SCAN's do, so it probably exaggerates differences between layers. The slab's free faces can set its gap. The melt's height is fixed by an assumed volume for each oxide, which the added thickness mostly repeats.", "note": "This is one small glass. Its step scatters from glass to glass by 0.6 to 1.2 V, depending on the layer, so only the mean of many is a prediction. A state's shares are as the DFT code divides it among the atoms, and another division would give other shares.", "zero_of_the_shifts": "The blank only adds HfO₂ to HfO₂, which should shift nothing, yet its vacuum step lies 0.26 ± 0.05 V from that of the stack with no layer, for an unknown cause. So the zero of these shifts is unsure by about that much, and those from the blank were mostly more negative than the measured ones. This layer's mean shift is negative from the blank and positive from the stack with no layer, so the calculation doesn't show which way it moves a threshold.", "threshold_shift_of_all_cells_V": {"mean": -0.053, "standard_error": 0.065, "cells": 128, "mean_from_the_stack_with_no_layer": 0.211}, "r2SCAN": {"vacuum_step_hafnia_less_silica_eV": -0.667, "slab_gap_eV": 2.515, "highest_filled_state_shares": {"Si": 0.0, "O": 0.95, "Hf": 0.05, "Zr": 0.0, "W": 0.0}, "lowest_empty_state_shares": {"Si": 0.02, "O": 0.38, "Hf": 0.0, "Zr": 0.04, "W": 0.56}, "threshold_shift_V": -0.877, "largest_force_left_eV_per_angstrom": 0.091, "dopants": {"W": {"effective_coordination_number": 4.47, "oxygen_bond_angstrom": 1.833, "share_of_its_oxygens_on_Si": 0.33, "share_of_its_oxygens_on_Hf": 0.17}, "Zr": {"effective_coordination_number": 4.33, "oxygen_bond_angstrom": 2.032, "share_of_its_oxygens_on_Si": 0.35, "share_of_its_oxygens_on_Hf": 0.29}}, "Si_O_Si_bridges": 41, "oxygens_on_one_Si": 14, "O_O_bonds": 0}, "structure_from_the_learned_potentials": {"cell_angstrom": [10.5, 10.5, 30.0], "elements": "Si O Si Si Si O O O O Si O O Si O O O O O Si O O Si O O Si Si O Si O Si O O O O Si O O Si O Si O O O Si Si O Si Si Si O Si O O O Si O O O O O O O O Si O O O O O Si O O Hf O Hf O O O O O O Hf O O O Hf Hf O Hf O O Hf Hf Hf O O Hf O Hf O O Hf Hf Hf O Hf O O O Hf O O Hf Hf Hf O O O O O O Hf O O Hf O O O O O O O O O O Hf O O Hf Hf O O O O Zr O O O O Zr O O O W O W O O W O O O Zr O O Zr O W O O O O", "tags": "0000100111000100000111001101100111011011100001101100001110011011110010002212121222122121222221112111211221222211221221211221112222211111121111111111111111111111111111111111", "positions_angstrom": [[8.664, 9.329, 6.271], [10.185, 8.838, 6.21], [7.684, 6.596, 6.124], [7.259, 2.282, 8.55], [7.845, 8.692, 11.624], [2.057, 10.131, 6.192], [5.978, 1.662, 7.757], [2.207, 6.175, 11.59], [3.358, 8.6, 12.174], [2.793, 2.388, 9.099], [9.453, 3.037, 5.278], [3.985, 9.291, 7.668], [4.941, 5.082, 6.298], [9.856, 1.59, 11.654], [10.035, 4.465, 7.527], [1.264, 8.725, 8.256], [8.048, 9.364, 7.792], [1.68, 3.224, 8.324], [7.469, 8.053, 8.591], [3.62, 0.63, 12.162], [3.711, 7.369, 9.827], [1.185, 10.258, 15.15], [6.226, 5.941, 5.781], [8.746, 0.332, 5.661], [5.285, 4.317, 9.204], [3.466, 7.161, 11.44], [8.416, 2.32, 7.435], [9.032, 0.67, 10.63], [4.189, 3.147, 9.225], [5.539, 1.998, 6.211], [4.389, 0.881, 5.94], [9.474, 3.235, 16.723], [0.377, 7.704, 10.501], [7.953, 1.489, 9.753], [3.386, 0.126, 6.982], [2.236, 2.168, 10.601], [0.479, 5.083, 9.931], [2.026, 5.938, 6.145], [6.676, 8.443, 12.743], [3.402, 9.886, 11.191], [6.791, 3.741, 9.04], [6.88, 1.986, 5.288], [7.811, 8.13, 5.523], [4.512, 8.522, 8.969], [0.859, 4.606, 8.441], [8.034, 10.259, 11.515], [2.892, 2.076, 12.074], [1.22, 8.806, 6.635], [0.65, 6.204, 11.088], [5.275, 4.911, 10.707], [9.922, 4.499, 5.898], [8.8, 5.603, 5.502], [1.813, 5.718, 7.746], [5.887, 7.891, 8.45], [10.051, 5.212, 13.883], [1.825, 2.334, 13.244], [3.162, 3.149, 19.688], [4.932, 5.23, 7.901], [3.539, 5.602, 5.679], [1.976, 9.875, 10.448], [10.005, 10.16, 9.771], [0.9, 5.006, 5.382], [4.626, 9.701, 10.126], [0.746, 9.105, 9.742], [7.806, 8.004, 10.166], [8.687, 6.071, 14.481], [4.967, 3.49, 5.987], [1.839, 7.519, 5.892], [9.003, 8.013, 12.566], [8.409, 1.913, 5.864], [7.998, 6.759, 7.739], [3.024, 1.074, 8.225], [6.216, 5.159, 23.196], [7.327, 3.409, 22.906], [4.431, 9.685, 20.532], [10.049, 10.407, 22.708], [3.976, 5.442, 19.426], [7.658, 1.66, 24.72], [2.558, 3.878, 16.785], [4.849, 1.657, 24.672], [10.048, 3.402, 22.704], [3.551, 10.406, 24.295], [0.83, 5.543, 14.808], [2.079, 10.406, 22.903], [7.329, 10.411, 22.907], [1.749, 8.597, 18.045], [0.964, 1.656, 23.185], [6.203, 5.215, 21.073], [0.966, 8.656, 23.188], [2.407, 8.658, 24.718], [2.406, 1.659, 24.711], [8.803, 3.407, 24.293], [0.966, 5.155, 23.186], [1.909, 1.512, 19.379], [5.951, 1.913, 21.043], [6.085, 8.541, 21.13], [6.216, 8.661, 23.194], [2.449, 6.414, 17.457], [9.96, 3.649, 20.522], [8.889, 5.503, 20.428], [4.8, 10.409, 22.712], [7.215, 6.955, 20.486], [2.216, 4.684, 18.709], [8.803, 10.409, 24.295], [7.66, 5.158, 24.722], [9.996, 10.138, 20.593], [10.101, 1.658, 24.665], [4.85, 5.158, 24.671], [2.078, 6.906, 22.904], [6.213, 1.66, 23.196], [4.812, 1.935, 15.19], [7.702, 5.244, 17.237], [3.552, 6.906, 24.296], [3.549, 3.406, 24.295], [10.397, 6.927, 20.554], [10.046, 6.906, 22.704], [4.85, 8.656, 24.668], [6.008, 3.186, 18.735], [2.406, 5.156, 24.717], [8.472, 3.04, 19.247], [0.393, 1.644, 20.939], [8.806, 6.907, 24.296], [7.66, 8.663, 24.722], [8.362, 0.427, 19.98], [5.029, 3.715, 20.382], [0.84, 8.637, 21.147], [4.798, 6.907, 22.712], [10.101, 5.155, 24.661], [4.798, 3.407, 22.713], [2.078, 3.408, 22.9], [10.102, 8.652, 24.664], [8.568, 8.971, 15.166], [3.385, 8.324, 19.451], [2.84, 1.142, 17.608], [8.837, 8.245, 20.449], [2.656, 5.679, 15.538], [3.087, 0.598, 20.57], [7.328, 6.91, 22.912], [6.761, 1.279, 19.335], [4.488, 6.981, 18.22], [6.768, 3.351, 15.918], [6.35, 7.11, 18.758], [5.452, 10.382, 19.062], [7.78, 1.387, 14.311], [6.451, 5.35, 15.618], [0.998, 9.132, 16.282], [0.913, 1.356, 15.582], [7.351, 1.409, 17.225], [4.793, 5.74, 16.53], [4.23, 8.867, 15.111], [0.7, 3.337, 18.958], [3.19, 7.324, 14.626], [0.811, 10.212, 18.987], [6.524, 1.303, 15.52], [10.266, 5.74, 12.35], [4.897, 4.71, 12.611], [5.977, 10.094, 15.461], [3.84, 8.577, 16.976], [7.977, 3.455, 17.48], [0.952, 5.108, 20.863], [6.315, 7.325, 14.962], [2.851, 10.36, 14.93], [2.847, 2.015, 15.936], [4.189, 3.061, 12.152], [4.631, 6.526, 12.372], [10.332, 1.774, 13.559], [9.704, 3.654, 13.888], [7.943, 7.797, 14.129], [6.424, 4.646, 13.476], [3.822, 4.691, 14.092], [0.519, 7.245, 18.733], [0.304, 10.256, 13.81]]}, "structure_after_r2SCAN": {"cell_angstrom": [10.5, 10.5, 30.0], "elements": "Si O Si Si Si O O O O Si O O Si O O O O O Si O O Si O O Si Si O Si O Si O O O O Si O O Si O Si O O O Si Si O Si Si Si O Si O O O Si O O O O O O O O Si O O O O O Si O O Hf O Hf O O O O O O Hf O O O Hf Hf O Hf O O Hf Hf Hf O O Hf O Hf O O Hf Hf Hf O Hf O O O Hf O O Hf Hf Hf O O O O O O Hf O O Hf O O O O O O O O O O Hf O O Hf Hf O O O O Zr O O O O Zr O O O W O W O O W O O O Zr O O Zr O W O O O O", "tags": "0000100111000100000111001101100111011011100001101100001110011011110010002212121222122121222221112111211221222211221221211221112222211111121111111111111111111111111111111111", "positions_angstrom": [[8.664, 9.329, 6.271], [10.185, 8.838, 6.21], [7.684, 6.596, 6.124], [7.259, 2.282, 8.55], [7.86, 8.676, 11.621], [2.057, 10.131, 6.192], [5.978, 1.662, 7.757], [2.234, 6.143, 11.567], [3.361, 8.586, 12.158], [2.801, 2.393, 9.098], [9.453, 3.037, 5.278], [3.985, 9.291, 7.668], [4.941, 5.082, 6.298], [9.894, 1.57, 11.621], [10.035, 4.465, 7.527], [1.264, 8.725, 8.256], [8.048, 9.364, 7.792], [1.68, 3.224, 8.324], [7.469, 8.053, 8.591], [3.668, 0.622, 12.131], [3.71, 7.366, 9.817], [1.207, 10.129, 15.016], [6.226, 5.941, 5.781], [8.746, 0.332, 5.661], [5.301, 4.309, 9.177], [3.482, 7.145, 11.432], [8.416, 2.32, 7.435], [9.039, 0.658, 10.617], [4.203, 3.144, 9.202], [5.539, 1.998, 6.211], [4.389, 0.881, 5.94], [9.472, 2.996, 16.532], [0.412, 7.708, 10.502], [7.961, 1.497, 9.752], [3.386, 0.126, 6.982], [2.265, 2.188, 10.61], [0.478, 5.084, 9.923], [2.026, 5.938, 6.145], [6.702, 8.395, 12.731], [3.415, 9.875, 11.181], [6.809, 3.751, 9.001], [6.88, 1.986, 5.288], [7.811, 8.13, 5.523], [4.512, 8.522, 8.969], [0.859, 4.606, 8.441], [8.038, 10.244, 11.488], [2.973, 2.079, 12.062], [1.22, 8.806, 6.635], [0.677, 6.205, 11.071], [5.329, 4.946, 10.65], [9.922, 4.499, 5.898], [8.8, 5.603, 5.502], [1.813, 5.718, 7.746], [5.887, 7.891, 8.45], [10.107, 5.179, 13.832], [1.929, 2.316, 13.268], [3.178, 2.976, 19.509], [4.932, 5.23, 7.901], [3.539, 5.602, 5.679], [1.989, 9.89, 10.438], [10.009, 10.148, 9.754], [0.9, 5.006, 5.382], [4.643, 9.692, 10.123], [0.759, 9.111, 9.744], [7.828, 7.988, 10.158], [8.777, 6.047, 14.456], [4.967, 3.49, 5.987], [1.839, 7.519, 5.892], [9.041, 8.038, 12.564], [8.409, 1.913, 5.864], [7.998, 6.759, 7.739], [3.024, 1.074, 8.225], [6.255, 4.89, 22.98], [7.366, 3.14, 22.689], [4.49, 9.515, 20.351], [10.088, 10.138, 22.492], [4.027, 5.247, 19.263], [7.697, 1.391, 24.503], [2.602, 3.76, 16.633], [4.888, 1.387, 24.455], [10.087, 3.133, 22.487], [3.59, 10.137, 24.078], [0.899, 5.484, 14.729], [2.118, 10.136, 22.686], [7.368, 10.142, 22.69], [1.796, 8.374, 17.883], [1.003, 1.387, 22.968], [6.246, 4.948, 20.854], [1.005, 8.387, 22.971], [2.446, 8.388, 24.501], [2.445, 1.39, 24.494], [8.842, 3.137, 24.076], [1.004, 4.886, 22.969], [1.949, 1.316, 19.168], [5.987, 1.623, 20.812], [6.106, 8.281, 20.912], [6.255, 8.391, 22.978], [2.535, 6.285, 17.332], [10.003, 3.398, 20.319], [8.933, 5.232, 20.224], [4.839, 10.14, 22.495], [7.251, 6.706, 20.284], [2.227, 4.536, 18.606], [8.842, 10.14, 24.078], [7.699, 4.888, 24.505], [10.044, 9.893, 20.382], [10.14, 1.388, 24.448], [4.889, 4.889, 24.454], [2.117, 6.637, 22.687], [6.252, 1.39, 22.978], [4.824, 1.855, 14.958], [7.798, 5.054, 17.129], [3.591, 6.636, 24.079], [3.588, 3.137, 24.078], [10.421, 6.678, 20.346], [10.085, 6.636, 22.488], [4.888, 8.387, 24.451], [6.06, 2.957, 18.54], [2.446, 4.887, 24.5], [8.516, 2.76, 19.06], [0.431, 1.398, 20.727], [8.844, 6.638, 24.079], [7.698, 8.394, 24.505], [8.416, 0.149, 19.715], [5.066, 3.46, 20.185], [0.876, 8.377, 20.926], [4.837, 6.638, 22.494], [10.14, 4.886, 24.444], [4.837, 3.138, 22.496], [2.118, 3.139, 22.683], [10.14, 8.383, 24.447], [8.625, 8.926, 15.181], [3.408, 8.146, 19.319], [2.91, 1.024, 17.402], [8.87, 7.988, 20.248], [2.733, 5.569, 15.439], [3.154, 0.436, 20.354], [7.367, 6.641, 22.695], [6.813, 1.019, 19.104], [4.538, 6.82, 18.118], [6.768, 3.25, 15.765], [6.428, 6.889, 18.544], [5.509, 10.121, 18.834], [7.797, 1.345, 14.1], [6.534, 5.265, 15.539], [1.05, 8.974, 16.12], [0.911, 1.215, 15.487], [7.359, 1.241, 16.995], [4.859, 5.625, 16.41], [4.247, 8.783, 15.012], [0.731, 3.124, 18.747], [3.267, 7.208, 14.521], [0.881, 9.999, 18.799], [6.529, 1.226, 15.293], [10.28, 5.75, 12.317], [4.984, 4.698, 12.539], [5.992, 10.019, 15.241], [3.871, 8.45, 16.862], [7.995, 3.252, 17.329], [1.011, 4.865, 20.643], [6.389, 7.266, 14.935], [2.864, 10.262, 14.784], [2.865, 1.923, 15.745], [4.285, 3.044, 12.064], [4.662, 6.508, 12.341], [10.375, 1.722, 13.531], [9.766, 3.62, 13.808], [8.002, 7.76, 14.126], [6.534, 4.659, 13.374], [3.917, 4.62, 14.004], [0.563, 6.976, 18.527], [0.338, 10.191, 13.663]]}, "run_times": ["melt and quench of 2 cells with the learned potential PET-MAD, 64 runs (172 atoms): 2,809 to 6,011 s each on 4 vCPUs (AMD EPYC, Intel Xeon).", "r²SCAN relaxation, 128 runs (172 atoms): 131 to 934 s each on 16 vCPUs (AMD EPYC, Intel Xeon).", "HSE06 single point, 4 runs (172 atoms): 763 to 1,164 s each on 16 vCPUs (Intel Xeon)."]}